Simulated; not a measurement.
{"material": "amorphous Al₀.₆P₀.₄O₁.₃₈N₀.₃₅ on GaN", "family": "amorphous insulators on GaN and silicon carbide", "design": {"channel": "GaN", "host": "Al", "guest": "P", "share": 0.4, "nitrogen": 0.2}, "what": "one periodic stack of amorphous Al₀.₆P₀.₄O₁.₃₈N₀.₃₅ and GaN(0001), with two interfaces", "formula": "Al27Ga120H18N137O69P18", "method": "Quenched from the melt with the learned potential PET-MAD, and partly relaxed in r²SCAN with the channel's inner planes held. The barriers use this stack's line-up, HSE06 edges for the channel, and dielectric-dependent PBE0 edges for the vibrating glass. The channel is two mirrored halves, whose backs are capped with hydrogen and face each other across a gap.", "check_against_measurements": {"summary": "Barriers for holes were compared with 18 photoemission values from three groups, mostly of simple oxides on GaN. A change of insulator within one group's values was 0.63 eV off, against 1.03 eV for predicting no change, but among the metal oxides alone it was hardly better than predicting no change. Barriers for electrons failed the same check (1.6 eV off, no better than no change), and oxynitrides, the interface's own dipole and the other properties are unchecked.", "properties": {"barrier for holes": {"bar": "missed, with an error in a change of 0.63 eV, where 0.5 was allowed and predicting no change gives 1.03", "least_change_taken_as_resolved": "0.65 eV"}}, "failed": {"barrier for electrons": "an error in a change of 1.63 eV, against a bar of 0.50 and 1.60 for predicting no change"}}, "known_limit": "Against 12 measured cases on GaN and SiC, ten of this method's conduction edges were within about 0.8 eV, as often high as low. MgO's was about 3 eV too low, and that of an oxide of Al and Ti 1.5 eV too high. So a change in the barrier for electrons between insulators was no better than predicting none.", "caveats": ["By our own rule, a cell is partly crystallised if its cations' strongest Bragg peak is over half a perfect crystal's. Glassy ones have 0.15 to 0.4 of it, and some lie between.", "The hybrid's gaps of these glasses can miss those of real films by about 2 eV either way. Silica's is 9.9 eV against a measured 8.9 (Afanas'ev and Stesmans, 2000), and MgO's barriers on GaN are 2.3 eV for holes and 0.1 for electrons, against a measured 1.2 and 2.8 (Supardan and colleagues, 2019)."], "against_photoemission": "This very pair wasn't compared. In the check's Al₂O₃ on GaN, the insulator's conduction edge over the channel's valence edge is 0.13 eV above the median of 3 series of measurements (whose values span 0.8 eV), and the barrier for holes is within 0.1 eV of the median of 2 series of measurements (whose values span 0.8 eV). In the check's Al₀.₆₄Ti₀.₃₆O₁.₆₈ on GaN, the insulator's conduction edge over the channel's valence edge is 1.55 eV above one group's measured value, and the barrier for holes is 0.66 eV above one group's measured value. Nitrogen moves the valence edge, and this design may miss by another amount.", "quench_ps": 13.8, "partly_crystallised": false, "strongest_bragg_peak_of_the_cations": 0.196, "barriers_ev": {"electrons": 3.818, "holes": 0.395}, "r2scan_gap_at_one_k_point_ev": 0.889, "largest_force_left_ev_angstrom": 0.083, "structure_from_learned_potential": {"lattice_angstrom": [[9.567, 5.524, 0.0], [-9.567, 5.524, 0.0], [0.0, 0.0, 45.997]], "sites_fractional": [["Ga", 0.9976, 0.4982, 0.6137], ["Ga", 0.1721, 0.8321, 0.6066], ["Ga", 0.007, 0.9966, 0.6055], ["Ga", 0.1754, 0.3418, 0.6072], ["Ga", 0.347, 0.6674, 0.6085], ["Ga", 0.3404, 0.168, 0.6051], ["Ga", 0.5083, 0.5009, 0.6088], ["Ga", 0.6819, 0.84, 0.6113], ["Ga", 0.5101, 0.9989, 0.6159], ["Ga", 0.6685, 0.3337, 0.61], ["Ga", 0.8352, 0.6667, 0.6104], ["Ga", 0.8444, 0.1773, 0.6092], ["N", 0.1728, 0.6612, 0.5977], ["N", 0.3431, 0.0003, 0.5961], ["N", 0.1725, 0.1704, 0.5959], ["N", 0.3449, 0.5039, 0.5939], ["N", 0.5117, 0.8386, 0.5979], ["N", 0.5059, 0.3356, 0.5941], ["N", 0.6701, 0.671, 0.596], ["N", 0.8422, 0.0084, 0.5958], ["N", 0.6675, 0.1646, 0.5978], ["N", 0.8352, 0.4978, 0.5965], ["N", 0.0038, 0.8261, 0.5935], ["N", 0.0095, 0.3418, 0.5952], ["Ga", 0.1664, 0.6638, 0.554], ["Ga", 0.3357, 0.9994, 0.5533], ["Ga", 0.1671, 0.1676, 0.5526], ["Ga", 0.3354, 0.501, 0.5523], ["Ga", 0.5023, 0.8354, 0.5544], ["Ga", 0.5019, 0.3349, 0.5523], ["Ga", 0.6671, 0.6676, 0.5536], ["Ga", 0.8332, 0.0012, 0.5532], ["Ga", 0.6654, 0.1657, 0.5545], ["Ga", 0.8339, 0.4996, 0.554], ["Ga", 0.9996, 0.8309, 0.5521], ["Ga", 0.0007, 0.3351, 0.5533], ["N", 0.0, 0.5, 0.5396], ["N", 0.1667, 0.8333, 0.5396], ["N", 0.0, 0.0, 0.5396], ["N", 0.1667, 0.3333, 0.5396], ["N", 0.3333, 0.6667, 0.5396], ["N", 0.3333, 0.1667, 0.5396], ["N", 0.5, 0.5, 0.5396], ["N", 0.6667, 0.8333, 0.5396], ["N", 0.5, 0.0, 0.5396], ["N", 0.6667, 0.3333, 0.5396], ["N", 0.8333, 0.6667, 0.5396], ["N", 0.8333, 0.1667, 0.5396], ["Ga", 0.0, 0.5, 0.4971], ["Ga", 0.1667, 0.8333, 0.4971], ["Ga", 0.0, 0.0, 0.4971], ["Ga", 0.1667, 0.3333, 0.4971], ["Ga", 0.3333, 0.6667, 0.4971], ["Ga", 0.3333, 0.1667, 0.4971], ["Ga", 0.5, 0.5, 0.4971], ["Ga", 0.6667, 0.8333, 0.4971], ["Ga", 0.5, 0.0, 0.4971], ["Ga", 0.6667, 0.3333, 0.4971], ["Ga", 0.8333, 0.6667, 0.4971], ["Ga", 0.8333, 0.1667, 0.4971], ["N", 0.1667, 0.6667, 0.4831], ["N", 0.3333, 1.0, 0.4831], ["N", 0.1667, 0.1667, 0.4831], ["N", 0.3333, 0.5, 0.4831], ["N", 0.5, 0.8333, 0.4831], ["N", 0.5, 0.3333, 0.4831], ["N", 0.6667, 0.6667, 0.4831], ["N", 0.8333, 1.0, 0.4831], ["N", 0.6667, 0.1667, 0.4831], ["N", 0.8333, 0.5, 0.4831], ["N", 0.0, 0.8333, 0.4831], ["N", 1.0, 0.3333, 0.4831], ["Ga", 0.1667, 0.6667, 0.4406], ["Ga", 0.3333, 1.0, 0.4406], ["Ga", 0.1667, 0.1667, 0.4406], ["Ga", 0.3333, 0.5, 0.4406], ["Ga", 0.5, 0.8333, 0.4406], ["Ga", 0.5, 0.3333, 0.4406], ["Ga", 0.6667, 0.6667, 0.4406], ["Ga", 0.8333, 1.0, 0.4406], ["Ga", 0.6667, 0.1667, 0.4406], ["Ga", 0.8333, 0.5, 0.4406], ["Ga", 0.0, 0.8333, 0.4406], ["Ga", 1.0, 0.3333, 0.4406], ["N", 0.0, 0.5, 0.4267], ["N", 0.1667, 0.8333, 0.4267], ["N", 0.0, 0.0, 0.4267], ["N", 0.1667, 0.3333, 0.4267], ["N", 0.3333, 0.6667, 0.4267], ["N", 0.3333, 0.1667, 0.4267], ["N", 0.5, 0.5, 0.4267], ["N", 0.6667, 0.8333, 0.4267], ["N", 0.5, 0.0, 0.4267], ["N", 0.6667, 0.3333, 0.4267], ["N", 0.8333, 0.6667, 0.4267], ["N", 0.8333, 0.1667, 0.4267], ["Ga", 0.0, 0.5, 0.3841], ["Ga", 0.1667, 0.8333, 0.3841], ["Ga", 0.0, 0.0, 0.3841], ["Ga", 0.1667, 0.3333, 0.3841], ["Ga", 0.3333, 0.6667, 0.3841], ["Ga", 0.3333, 0.1667, 0.3841], ["Ga", 0.5, 0.5, 0.3841], ["Ga", 0.6667, 0.8333, 0.3841], ["Ga", 0.5, 0.0, 0.3841], ["Ga", 0.6667, 0.3333, 0.3841], ["Ga", 0.8333, 0.6667, 0.3841], ["Ga", 0.8333, 0.1667, 0.3841], ["N", 0.1667, 0.6667, 0.3702], ["N", 0.3333, 1.0, 0.3702], ["N", 0.1667, 0.1667, 0.3702], ["N", 0.3333, 0.5, 0.3702], ["N", 0.5, 0.8333, 0.3702], ["N", 0.5, 0.3333, 0.3702], ["N", 0.6667, 0.6667, 0.3702], ["N", 0.8333, 1.0, 0.3702], ["N", 0.6667, 0.1667, 0.3702], ["N", 0.8333, 0.5, 0.3702], ["N", 0.0, 0.8333, 0.3702], ["N", 1.0, 0.3333, 0.3702], ["H", 0.3333, 1.0, 0.348], ["H", 0.1667, 0.1667, 0.348], ["H", 0.3333, 0.5, 0.348], ["H", 0.5, 0.8333, 0.348], ["H", 0.6667, 0.6667, 0.348], ["H", 0.6667, 0.1667, 0.348], ["H", 0.8333, 0.5, 0.348], ["H", 0.0, 0.8333, 0.348], ["H", 1.0, 0.3333, 0.348], ["Ga", 0.0136, 0.4953, 0.9968], ["Ga", 0.1693, 0.8372, 0.998], ["Ga", 0.9968, 0.0023, 0.9997], ["Ga", 0.1595, 0.3454, 0.9977], ["Ga", 0.3335, 0.6678, 0.0021], ["Ga", 0.3307, 0.1777, 0.9975], ["Ga", 0.5012, 0.5054, 0.0019], ["Ga", 0.6644, 0.8355, 0.0003], ["Ga", 0.5042, 0.0002, 0.0012], ["Ga", 0.662, 0.333, 0.0039], ["Ga", 0.8344, 0.6716, 0.0], ["Ga", 0.8304, 0.1742, 0.0023], ["N", 0.166, 0.6705, 0.0132], ["N", 0.336, 0.0078, 0.0112], ["N", 0.1602, 0.1729, 0.0123], ["N", 0.3316, 0.5003, 0.0144], ["N", 0.5017, 0.836, 0.0157], ["N", 0.4973, 0.338, 0.0149], ["N", 0.6685, 0.6714, 0.0147], ["N", 0.8301, 0.0041, 0.0132], ["N", 0.6632, 0.1666, 0.0166], ["N", 0.8398, 0.5021, 0.0102], ["N", 0.0039, 0.8376, 0.0132], ["N", 0.9948, 0.3315, 0.0163], ["Ga", 0.166, 0.6671, 0.0559], ["Ga", 0.3336, 0.0015, 0.0553], ["Ga", 0.1657, 0.1682, 0.0553], ["Ga", 0.3323, 0.4991, 0.0566], ["Ga", 0.5007, 0.8339, 0.0573], ["Ga", 0.4984, 0.3333, 0.057], ["Ga", 0.6668, 0.6674, 0.0568], ["Ga", 0.8331, 0.0006, 0.0562], ["Ga", 0.6663, 0.1658, 0.0579], ["Ga", 0.836, 0.5009, 0.0554], ["Ga", 0.0014, 0.8343, 0.056], ["Ga", 0.0001, 0.3335, 0.0574], ["N", 0.0, 0.5, 0.0704], ["N", 0.1667, 0.8333, 0.0704], ["N", 0.0, 0.0, 0.0704], ["N", 0.1667, 0.3333, 0.0704], ["N", 0.3333, 0.6667, 0.0704], ["N", 0.3333, 0.1667, 0.0704], ["N", 0.5, 0.5, 0.0704], ["N", 0.6667, 0.8333, 0.0704], ["N", 0.5, 0.0, 0.0704], ["N", 0.6667, 0.3333, 0.0704], ["N", 0.8333, 0.6667, 0.0704], ["N", 0.8333, 0.1667, 0.0704], ["Ga", 0.0, 0.5, 0.1129], ["Ga", 0.1667, 0.8333, 0.1129], ["Ga", 0.0, 0.0, 0.1129], ["Ga", 0.1667, 0.3333, 0.1129], ["Ga", 0.3333, 0.6667, 0.1129], ["Ga", 0.3333, 0.1667, 0.1129], ["Ga", 0.5, 0.5, 0.1129], ["Ga", 0.6667, 0.8333, 0.1129], ["Ga", 0.5, 0.0, 0.1129], ["Ga", 0.6667, 0.3333, 0.1129], ["Ga", 0.8333, 0.6667, 0.1129], ["Ga", 0.8333, 0.1667, 0.1129], ["N", 0.1667, 0.6667, 0.1268], ["N", 0.3333, 1.0, 0.1268], ["N", 0.1667, 0.1667, 0.1268], ["N", 0.3333, 0.5, 0.1268], ["N", 0.5, 0.8333, 0.1268], ["N", 0.5, 0.3333, 0.1268], ["N", 0.6667, 0.6667, 0.1268], ["N", 0.8333, 1.0, 0.1268], ["N", 0.6667, 0.1667, 0.1268], ["N", 0.8333, 0.5, 0.1268], ["N", 0.0, 0.8333, 0.1268], ["N", 1.0, 0.3333, 0.1268], ["Ga", 0.1667, 0.6667, 0.1694], ["Ga", 0.3333, 1.0, 0.1694], ["Ga", 0.1667, 0.1667, 0.1694], ["Ga", 0.3333, 0.5, 0.1694], ["Ga", 0.5, 0.8333, 0.1694], ["Ga", 0.5, 0.3333, 0.1694], ["Ga", 0.6667, 0.6667, 0.1694], ["Ga", 0.8333, 1.0, 0.1694], ["Ga", 0.6667, 0.1667, 0.1694], ["Ga", 0.8333, 0.5, 0.1694], ["Ga", 0.0, 0.8333, 0.1694], ["Ga", 1.0, 0.3333, 0.1694], ["N", 0.0, 0.5, 0.1833], ["N", 0.1667, 0.8333, 0.1833], ["N", 0.0, 0.0, 0.1833], ["N", 0.1667, 0.3333, 0.1833], ["N", 0.3333, 0.6667, 0.1833], ["N", 0.3333, 0.1667, 0.1833], ["N", 0.5, 0.5, 0.1833], ["N", 0.6667, 0.8333, 0.1833], ["N", 0.5, 0.0, 0.1833], ["N", 0.6667, 0.3333, 0.1833], ["N", 0.8333, 0.6667, 0.1833], ["N", 0.8333, 0.1667, 0.1833], ["Ga", 0.0, 0.5, 0.2259], ["Ga", 0.1667, 0.8333, 0.2259], ["Ga", 0.0, 0.0, 0.2259], ["Ga", 0.1667, 0.3333, 0.2259], ["Ga", 0.3333, 0.6667, 0.2259], ["Ga", 0.3333, 0.1667, 0.2259], ["Ga", 0.5, 0.5, 0.2259], ["Ga", 0.6667, 0.8333, 0.2259], ["Ga", 0.5, 0.0, 0.2259], ["Ga", 0.6667, 0.3333, 0.2259], ["Ga", 0.8333, 0.6667, 0.2259], ["Ga", 0.8333, 0.1667, 0.2259], ["N", 0.1667, 0.6667, 0.2398], ["N", 0.3333, 1.0, 0.2398], ["N", 0.1667, 0.1667, 0.2398], ["N", 0.3333, 0.5, 0.2398], ["N", 0.5, 0.8333, 0.2398], ["N", 0.5, 0.3333, 0.2398], ["N", 0.6667, 0.6667, 0.2398], ["N", 0.8333, 1.0, 0.2398], ["N", 0.6667, 0.1667, 0.2398], ["N", 0.8333, 0.5, 0.2398], ["N", 0.0, 0.8333, 0.2398], ["N", 1.0, 0.3333, 0.2398], ["H", 0.3333, 1.0, 0.2619], ["H", 0.1667, 0.1667, 0.2619], ["H", 0.3333, 0.5, 0.2619], ["H", 0.5, 0.8333, 0.2619], ["H", 0.6667, 0.6667, 0.2619], ["H", 0.6667, 0.1667, 0.2619], ["H", 0.8333, 0.5, 0.2619], ["H", 0.0, 0.8333, 0.2619], ["H", 1.0, 0.3333, 0.2619], ["O", 0.2741, 0.3254, 0.7538], ["Al", 0.3305, 0.8067, 0.9386], ["P", 0.3889, 0.1316, 0.7157], ["O", 0.7208, 0.7033, 0.8066], ["O", 0.811, 0.2352, 0.9632], ["O", 0.5378, 0.2195, 0.8316], ["O", 0.0993, 0.1051, 0.7808], ["P", 0.9013, 0.646, 0.8883], ["O", 0.7387, 0.8804, 0.651], ["O", 0.1185, 0.0457, 0.8465], ["O", 0.5448, 0.5773, 0.7678], ["O", 0.5899, 0.5185, 0.8633], ["O", 0.8144, 0.226, 0.8734], ["N", 0.0736, 0.1258, 0.7244], ["O", 0.8513, 0.5396, 0.82], ["N", 0.7995, 0.3455, 0.7634], ["P", 0.4571, 0.1996, 0.8033], ["Al", 0.479, 0.6467, 0.9411], ["O", 0.8331, 0.8339, 0.9139], ["Al", 0.3321, 0.9955, 0.6635], ["O", 0.5571, 0.8845, 0.7088], ["Al", 0.6947, 0.9434, 0.7372], ["P", 0.1227, 0.2039, 0.7547], ["O", 0.794, 0.5424, 0.7116], ["O", 0.3435, 0.1232, 0.8724], ["N", 0.7343, 0.0269, 0.9124], ["O", 0.4138, 0.6569, 0.6498], ["Al", 0.6455, 0.0923, 0.6938], ["O", 0.7496, 0.1948, 0.8093], ["Al", 0.3931, 0.3643, 0.9401], ["O", 0.3631, 0.1676, 0.647], ["O", 0.5168, 0.1139, 0.7128], ["O", 0.8874, 0.7269, 0.8632], ["O", 0.4535, 0.2898, 0.6944], ["Al", 0.6177, 0.1193, 0.8365], ["Al", 0.1735, 0.5273, 0.7112], ["O", 0.3313, 0.5235, 0.8615], ["O", 0.6807, 0.0671, 0.7612], ["Al", 0.2031, 0.5316, 0.8256], ["O", 0.5133, 0.953, 0.8239], ["O", 0.036, 0.2776, 0.7608], ["N", 0.2592, 0.0174, 0.697], ["Al", 0.1572, 0.8956, 0.9225], ["O", 0.5924, 0.2575, 0.9667], ["O", 0.3211, 0.7133, 0.8266], ["O", 0.3431, 0.9594, 0.9159], ["Al", 0.5067, 0.624, 0.8665], ["N", 0.5329, 0.7747, 0.7928], ["O", 0.9261, 0.5298, 0.878], ["P", 0.6344, 0.7239, 0.7817], ["O", 0.9553, 0.1083, 0.6654], ["O", 0.3046, 0.2158, 0.9601], ["O", 0.5032, 0.5187, 0.9615], ["N", 0.5704, 0.0117, 0.9583], ["Al", 0.968, 0.6747, 0.7286], ["O", 0.4524, 0.3316, 0.7979], ["Al", 0.121, 0.696, 0.6709], ["O", 0.0281, 0.8535, 0.74], ["O", 0.2505, 0.5592, 0.7443], ["P", 0.8901, 0.949, 0.6634], ["O", 0.2078, 0.4114, 0.6452], ["P", 0.1623, 0.4852, 0.9329], ["P", 0.6627, 0.1855, 0.9518], ["Al", 0.9626, 0.3966, 0.878], ["O", 0.1935, 0.8383, 0.9574], ["O", 0.0151, 0.7392, 0.6905], ["O", 0.7918, 0.0789, 0.7106], ["P", 0.7037, 0.1964, 0.7775], ["O", 0.9022, 0.8936, 0.6927], ["O", 0.5694, 0.0761, 0.8749], ["Al", 0.9077, 0.5062, 0.7881], ["O", 0.7821, 0.6384, 0.6476], ["O", 0.3118, 0.0705, 0.8044], ["N", 0.4935, 0.3461, 0.9099], ["O", 0.493, 0.8108, 0.9201], ["Al", 0.8582, 0.6949, 0.825], ["O", 0.3563, 0.1599, 0.7446], ["Al", 0.1339, 0.0189, 0.809], ["O", 0.0724, 0.5159, 0.7965], ["P", 0.594, 0.4935, 0.8962], ["O", 0.6155, 0.3396, 0.6498], ["O", 0.2704, 0.459, 0.8], ["N", 0.4939, 0.979, 0.6589], ["P", 0.3456, 0.4962, 0.6619], ["O", 0.1267, 0.0098, 0.9015], ["O", 0.9895, 0.8482, 0.8041], ["Al", 0.152, 0.4556, 0.7716], ["O", 0.2061, 0.638, 0.924], ["Al", 0.1877, 0.3875, 0.8778], ["O", 0.0162, 0.5425, 0.7247], ["O", 0.2585, 0.695, 0.6889], ["Al", 0.9044, 0.8044, 0.7687], ["N", 0.6506, 0.2117, 0.9177], ["O", 0.2052, 0.2426, 0.8813], ["O", 0.2025, 0.839, 0.6464], ["Al", 0.8272, 0.4063, 0.7251], ["O", 0.5581, 0.7787, 0.8487], ["N", 0.0385, 0.3625, 0.6909], ["P", 0.831, 0.8355, 0.9457], ["O", 0.0781, 0.4075, 0.8507], ["O", 0.5446, 0.1704, 0.7799], ["Al", 0.3927, 0.4321, 0.78], ["Al", 0.0773, 0.9698, 0.7111], ["O", 0.3871, 0.7134, 0.9643], ["O", 0.3296, 0.5, 0.6938], ["Al", 0.8516, 0.5966, 0.6758], ["P", 0.1969, 0.1034, 0.8751], ["O", 0.0154, 0.7346, 0.9097], ["P", 0.914, 0.359, 0.6722], ["O", 0.5512, 0.6095, 0.9061], ["N", 0.4535, 0.4423, 0.6503], ["N", 0.1163, 0.4494, 0.9667], ["P", 0.6274, 0.9276, 0.9362], ["O", 0.9561, 0.9671, 0.9599], ["O", 0.8201, 0.7051, 0.9609], ["N", 0.9737, 0.5223, 0.6566], ["O", 0.8992, 0.6354, 0.7652], ["N", 0.7516, 0.832, 0.7587], ["Al", 0.4415, 0.8038, 0.6802], ["Al", 0.461, 0.1403, 0.9001], ["P", 0.7018, 0.1311, 0.8955], ["O", 0.7537, 0.5568, 0.9051], ["N", 0.0696, 0.3862, 0.9072], ["O", 0.8579, 0.2642, 0.6444], ["O", 0.9897, 0.9306, 0.6427], ["N", 0.774, 0.2964, 0.6918], ["P", 0.4805, 0.802, 0.8222], ["Al", 0.9726, 0.1797, 0.7018], ["O", 0.3071, 0.4762, 0.9299], ["P", 0.4763, 0.315, 0.6618], ["N", 0.6764, 0.8326, 0.9561]]}, "structure_after_r2scan": {"lattice_angstrom": [[9.567, 5.524, 0.0], [-9.567, 5.524, 0.0], [0.0, 0.0, 45.997]], "sites_fractional": [["Ga", 0.992, 0.4932, 0.6144], ["Ga", 0.1669, 0.8274, 0.6069], ["Ga", 0.0021, 0.9931, 0.6064], ["Ga", 0.1712, 0.3385, 0.6074], ["Ga", 0.3426, 0.6632, 0.6091], ["Ga", 0.3364, 0.1642, 0.6055], ["Ga", 0.5044, 0.4971, 0.6096], ["Ga", 0.6764, 0.8356, 0.6114], ["Ga", 0.5036, 0.9932, 0.6162], ["Ga", 0.6643, 0.3299, 0.6106], ["Ga", 0.8309, 0.6631, 0.6106], ["Ga", 0.8394, 0.1731, 0.6093], ["N", 0.1687, 0.6573, 0.5978], ["N", 0.3379, 0.996, 0.5962], ["N", 0.1683, 0.1667, 0.5962], ["N", 0.3416, 0.5006, 0.5941], ["N", 0.5071, 0.8341, 0.5978], ["N", 0.5021, 0.3322, 0.5943], ["N", 0.666, 0.6673, 0.5959], ["N", 0.8379, 0.0047, 0.5959], ["N", 0.6624, 0.1608, 0.5978], ["N", 0.8312, 0.4941, 0.5966], ["N", 0.0001, 0.8238, 0.5937], ["N", 0.0053, 0.3384, 0.5954], ["Ga", 0.166, 0.6633, 0.5543], ["Ga", 0.3352, 0.9988, 0.5536], ["Ga", 0.1666, 0.1672, 0.5529], ["Ga", 0.3353, 0.5008, 0.5526], ["Ga", 0.5017, 0.8348, 0.5546], ["Ga", 0.5017, 0.3347, 0.5526], ["Ga", 0.6665, 0.6671, 0.5538], ["Ga", 0.8329, 0.0008, 0.5534], ["Ga", 0.6646, 0.1653, 0.5548], ["Ga", 0.8334, 0.4991, 0.5543], ["Ga", 0.9993, 0.8307, 0.5524], ["Ga", 0.0003, 0.335, 0.5535], ["N", 0.0, 0.5, 0.5396], ["N", 0.1667, 0.8333, 0.5396], ["N", 0.0, 0.0, 0.5396], ["N", 0.1667, 0.3333, 0.5396], ["N", 0.3333, 0.6667, 0.5396], ["N", 0.3333, 0.1667, 0.5396], ["N", 0.5, 0.5, 0.5396], ["N", 0.6667, 0.8333, 0.5396], ["N", 0.5, 0.0, 0.5396], ["N", 0.6667, 0.3333, 0.5396], ["N", 0.8333, 0.6667, 0.5396], ["N", 0.8333, 0.1667, 0.5396], ["Ga", 0.0, 0.5, 0.4971], ["Ga", 0.1667, 0.8333, 0.4971], ["Ga", 0.0, 0.0, 0.4971], ["Ga", 0.1667, 0.3333, 0.4971], ["Ga", 0.3333, 0.6667, 0.4971], ["Ga", 0.3333, 0.1667, 0.4971], ["Ga", 0.5, 0.5, 0.4971], ["Ga", 0.6667, 0.8333, 0.4971], ["Ga", 0.5, 0.0, 0.4971], ["Ga", 0.6667, 0.3333, 0.4971], ["Ga", 0.8333, 0.6667, 0.4971], ["Ga", 0.8333, 0.1667, 0.4971], ["N", 0.1667, 0.6667, 0.4831], ["N", 0.3333, 1.0, 0.4831], ["N", 0.1667, 0.1667, 0.4831], ["N", 0.3333, 0.5, 0.4831], ["N", 0.5, 0.8333, 0.4831], ["N", 0.5, 0.3333, 0.4831], ["N", 0.6667, 0.6667, 0.4831], ["N", 0.8333, 1.0, 0.4831], ["N", 0.6667, 0.1667, 0.4831], ["N", 0.8333, 0.5, 0.4831], ["N", 0.0, 0.8333, 0.4831], ["N", 1.0, 0.3333, 0.4831], ["Ga", 0.1667, 0.6667, 0.4406], ["Ga", 0.3333, 1.0, 0.4406], ["Ga", 0.1667, 0.1667, 0.4406], ["Ga", 0.3333, 0.5, 0.4406], ["Ga", 0.5, 0.8333, 0.4406], ["Ga", 0.5, 0.3333, 0.4406], ["Ga", 0.6667, 0.6667, 0.4406], ["Ga", 0.8333, 1.0, 0.4406], ["Ga", 0.6667, 0.1667, 0.4406], ["Ga", 0.8333, 0.5, 0.4406], ["Ga", 0.0, 0.8333, 0.4406], ["Ga", 1.0, 0.3333, 0.4406], ["N", 0.0, 0.5, 0.4267], ["N", 0.1667, 0.8333, 0.4267], ["N", 0.0, 0.0, 0.4267], ["N", 0.1667, 0.3333, 0.4267], ["N", 0.3333, 0.6667, 0.4267], ["N", 0.3333, 0.1667, 0.4267], ["N", 0.5, 0.5, 0.4267], ["N", 0.6667, 0.8333, 0.4267], ["N", 0.5, 0.0, 0.4267], ["N", 0.6667, 0.3333, 0.4267], ["N", 0.8333, 0.6667, 0.4267], ["N", 0.8333, 0.1667, 0.4267], ["Ga", 0.0, 0.5, 0.3841], ["Ga", 0.1667, 0.8333, 0.3841], ["Ga", 0.0, 0.0, 0.3841], ["Ga", 0.1667, 0.3333, 0.3841], ["Ga", 0.3333, 0.6667, 0.3841], ["Ga", 0.3333, 0.1667, 0.3841], ["Ga", 0.5, 0.5, 0.3841], ["Ga", 0.6667, 0.8333, 0.3841], ["Ga", 0.5, 0.0, 0.3841], ["Ga", 0.6667, 0.3333, 0.3841], ["Ga", 0.8333, 0.6667, 0.3841], ["Ga", 0.8333, 0.1667, 0.3841], ["N", 0.1667, 0.6667, 0.3702], ["N", 0.3333, 1.0, 0.3702], ["N", 0.1667, 0.1667, 0.3702], ["N", 0.3333, 0.5, 0.3702], ["N", 0.5, 0.8333, 0.3702], ["N", 0.5, 0.3333, 0.3702], ["N", 0.6667, 0.6667, 0.3702], ["N", 0.8333, 1.0, 0.3702], ["N", 0.6667, 0.1667, 0.3702], ["N", 0.8333, 0.5, 0.3702], ["N", 0.0, 0.8333, 0.3702], ["N", 1.0, 0.3333, 0.3702], ["H", 0.3333, 1.0, 0.348], ["H", 0.1667, 0.1667, 0.348], ["H", 0.3333, 0.5, 0.348], ["H", 0.5, 0.8333, 0.348], ["H", 0.6667, 0.6667, 0.348], ["H", 0.6667, 0.1667, 0.348], ["H", 0.8333, 0.5, 0.348], ["H", 0.0, 0.8333, 0.348], ["H", 1.0, 0.3333, 0.348], ["Ga", 0.0136, 0.4949, 0.9965], ["Ga", 0.1683, 0.8362, 0.9981], ["Ga", 0.9962, 0.0023, 0.9996], ["Ga", 0.1587, 0.3452, 0.9976], ["Ga", 0.3325, 0.6671, 0.0022], ["Ga", 0.3301, 0.1769, 0.9976], ["Ga", 0.5008, 0.5048, 0.0019], ["Ga", 0.6637, 0.8354, 0.0002], ["Ga", 0.5037, 0.9997, 0.001], ["Ga", 0.6612, 0.3323, 0.0037], ["Ga", 0.8338, 0.6717, 0.0], ["Ga", 0.8298, 0.1746, 0.0021], ["N", 0.1655, 0.6699, 0.0135], ["N", 0.3355, 0.0072, 0.0114], ["N", 0.1595, 0.1724, 0.0124], ["N", 0.3312, 0.4998, 0.0146], ["N", 0.5015, 0.836, 0.0158], ["N", 0.4972, 0.3376, 0.0151], ["N", 0.6681, 0.6717, 0.0148], ["N", 0.8296, 0.0042, 0.0132], ["N", 0.6627, 0.1663, 0.0167], ["N", 0.8387, 0.5021, 0.0102], ["N", 0.0033, 0.8377, 0.0133], ["N", 0.994, 0.3313, 0.0164], ["Ga", 0.1658, 0.667, 0.0559], ["Ga", 0.3337, 0.0015, 0.0552], ["Ga", 0.1654, 0.1683, 0.0552], ["Ga", 0.3322, 0.499, 0.0565], ["Ga", 0.5008, 0.834, 0.0573], ["Ga", 0.4984, 0.3333, 0.0569], ["Ga", 0.6667, 0.6675, 0.0567], ["Ga", 0.8329, 0.0008, 0.0561], ["Ga", 0.6662, 0.1657, 0.0579], ["Ga", 0.836, 0.501, 0.0552], ["Ga", 0.0013, 0.8344, 0.0559], ["Ga", 0.9999, 0.3333, 0.0573], ["N", 0.0, 0.5, 0.0704], ["N", 0.1667, 0.8333, 0.0704], ["N", 0.0, 0.0, 0.0704], ["N", 0.1667, 0.3333, 0.0704], ["N", 0.3333, 0.6667, 0.0704], ["N", 0.3333, 0.1667, 0.0704], ["N", 0.5, 0.5, 0.0704], ["N", 0.6667, 0.8333, 0.0704], ["N", 0.5, 0.0, 0.0704], ["N", 0.6667, 0.3333, 0.0704], ["N", 0.8333, 0.6667, 0.0704], ["N", 0.8333, 0.1667, 0.0704], ["Ga", 0.0, 0.5, 0.1129], ["Ga", 0.1667, 0.8333, 0.1129], ["Ga", 0.0, 0.0, 0.1129], ["Ga", 0.1667, 0.3333, 0.1129], ["Ga", 0.3333, 0.6667, 0.1129], ["Ga", 0.3333, 0.1667, 0.1129], ["Ga", 0.5, 0.5, 0.1129], ["Ga", 0.6667, 0.8333, 0.1129], ["Ga", 0.5, 0.0, 0.1129], ["Ga", 0.6667, 0.3333, 0.1129], ["Ga", 0.8333, 0.6667, 0.1129], ["Ga", 0.8333, 0.1667, 0.1129], ["N", 0.1667, 0.6667, 0.1268], ["N", 0.3333, 1.0, 0.1268], ["N", 0.1667, 0.1667, 0.1268], ["N", 0.3333, 0.5, 0.1268], ["N", 0.5, 0.8333, 0.1268], ["N", 0.5, 0.3333, 0.1268], ["N", 0.6667, 0.6667, 0.1268], ["N", 0.8333, 1.0, 0.1268], ["N", 0.6667, 0.1667, 0.1268], ["N", 0.8333, 0.5, 0.1268], ["N", 0.0, 0.8333, 0.1268], ["N", 1.0, 0.3333, 0.1268], ["Ga", 0.1667, 0.6667, 0.1694], ["Ga", 0.3333, 1.0, 0.1694], ["Ga", 0.1667, 0.1667, 0.1694], ["Ga", 0.3333, 0.5, 0.1694], ["Ga", 0.5, 0.8333, 0.1694], ["Ga", 0.5, 0.3333, 0.1694], ["Ga", 0.6667, 0.6667, 0.1694], ["Ga", 0.8333, 1.0, 0.1694], ["Ga", 0.6667, 0.1667, 0.1694], ["Ga", 0.8333, 0.5, 0.1694], ["Ga", 0.0, 0.8333, 0.1694], ["Ga", 1.0, 0.3333, 0.1694], ["N", 0.0, 0.5, 0.1833], ["N", 0.1667, 0.8333, 0.1833], ["N", 0.0, 0.0, 0.1833], ["N", 0.1667, 0.3333, 0.1833], ["N", 0.3333, 0.6667, 0.1833], ["N", 0.3333, 0.1667, 0.1833], ["N", 0.5, 0.5, 0.1833], ["N", 0.6667, 0.8333, 0.1833], ["N", 0.5, 0.0, 0.1833], ["N", 0.6667, 0.3333, 0.1833], ["N", 0.8333, 0.6667, 0.1833], ["N", 0.8333, 0.1667, 0.1833], ["Ga", 0.0, 0.5, 0.2259], ["Ga", 0.1667, 0.8333, 0.2259], ["Ga", 0.0, 0.0, 0.2259], ["Ga", 0.1667, 0.3333, 0.2259], ["Ga", 0.3333, 0.6667, 0.2259], ["Ga", 0.3333, 0.1667, 0.2259], ["Ga", 0.5, 0.5, 0.2259], ["Ga", 0.6667, 0.8333, 0.2259], ["Ga", 0.5, 0.0, 0.2259], ["Ga", 0.6667, 0.3333, 0.2259], ["Ga", 0.8333, 0.6667, 0.2259], ["Ga", 0.8333, 0.1667, 0.2259], ["N", 0.1667, 0.6667, 0.2398], ["N", 0.3333, 1.0, 0.2398], ["N", 0.1667, 0.1667, 0.2398], ["N", 0.3333, 0.5, 0.2398], ["N", 0.5, 0.8333, 0.2398], ["N", 0.5, 0.3333, 0.2398], ["N", 0.6667, 0.6667, 0.2398], ["N", 0.8333, 1.0, 0.2398], ["N", 0.6667, 0.1667, 0.2398], ["N", 0.8333, 0.5, 0.2398], ["N", 0.0, 0.8333, 0.2398], ["N", 1.0, 0.3333, 0.2398], ["H", 0.3333, 1.0, 0.2619], ["H", 0.1667, 0.1667, 0.2619], ["H", 0.3333, 0.5, 0.2619], ["H", 0.5, 0.8333, 0.2619], ["H", 0.6667, 0.6667, 0.2619], ["H", 0.6667, 0.1667, 0.2619], ["H", 0.8333, 0.5, 0.2619], ["H", 0.0, 0.8333, 0.2619], ["H", 1.0, 0.3333, 0.2619], ["O", 0.2545, 0.3102, 0.7544], ["Al", 0.3293, 0.8035, 0.9385], ["P", 0.3734, 0.1182, 0.716], ["O", 0.6987, 0.6912, 0.8093], ["O", 0.8085, 0.2344, 0.9634], ["O", 0.5152, 0.2049, 0.8317], ["O", 0.0801, 0.0885, 0.7813], ["P", 0.8988, 0.641, 0.8888], ["O", 0.7259, 0.8704, 0.651], ["O", 0.1059, 0.0286, 0.8473], ["O", 0.5261, 0.5632, 0.77], ["O", 0.5943, 0.5207, 0.8641], ["O", 0.8158, 0.2254, 0.875], ["N", 0.06, 0.1087, 0.7244], ["O", 0.8292, 0.5239, 0.8205], ["N", 0.776, 0.3283, 0.7634], ["P", 0.4334, 0.1834, 0.8036], ["Al", 0.4781, 0.6447, 0.9413], ["O", 0.8309, 0.8321, 0.9141], ["Al", 0.3209, 0.9862, 0.6639], ["O", 0.5437, 0.8747, 0.7088], ["Al", 0.6775, 0.9287, 0.7387], ["P", 0.105, 0.1858, 0.755], ["O", 0.7758, 0.5256, 0.7111], ["O", 0.3336, 0.1167, 0.8735], ["N", 0.7292, 0.0246, 0.9126], ["O", 0.4049, 0.6504, 0.6503], ["Al", 0.6338, 0.0782, 0.6957], ["O", 0.7242, 0.1747, 0.8095], ["Al", 0.3918, 0.3639, 0.9402], ["O", 0.3555, 0.1599, 0.647], ["O", 0.5016, 0.1015, 0.7127], ["O", 0.8837, 0.7207, 0.8637], ["O", 0.4416, 0.28, 0.6945], ["Al", 0.5898, 0.1, 0.8358], ["Al", 0.1566, 0.5149, 0.7114], ["O", 0.334, 0.5098, 0.8652], ["O", 0.6542, 0.0496, 0.7613], ["Al", 0.1731, 0.5173, 0.8232], ["O", 0.4779, 0.9334, 0.8251], ["O", 0.0142, 0.2569, 0.7601], ["N", 0.2442, 0.0045, 0.6971], ["Al", 0.1545, 0.8889, 0.9228], ["O", 0.59, 0.2549, 0.967], ["O", 0.2983, 0.6917, 0.8286], ["O", 0.3411, 0.9566, 0.9166], ["Al", 0.5051, 0.6206, 0.8675], ["N", 0.5123, 0.7619, 0.7943], ["O", 0.9255, 0.5266, 0.8783], ["P", 0.6143, 0.7101, 0.7838], ["O", 0.9401, 0.0965, 0.6666], ["O", 0.3039, 0.2161, 0.9605], ["O", 0.5038, 0.5177, 0.9619], ["N", 0.5692, 0.0102, 0.9588], ["Al", 0.9464, 0.6578, 0.7291], ["O", 0.4253, 0.3136, 0.7985], ["Al", 0.1078, 0.6879, 0.6716], ["O", 0.0081, 0.8366, 0.7405], ["O", 0.2316, 0.5433, 0.7444], ["P", 0.8763, 0.9383, 0.664], ["O", 0.2003, 0.4057, 0.6452], ["P", 0.1623, 0.4829, 0.9331], ["P", 0.6602, 0.1834, 0.9517], ["Al", 0.9613, 0.3936, 0.8792], ["O", 0.1914, 0.8341, 0.9579], ["O", 0.9994, 0.7272, 0.6913], ["O", 0.7796, 0.0652, 0.7127], ["P", 0.6795, 0.1795, 0.7777], ["O", 0.8846, 0.8777, 0.6929], ["O", 0.5674, 0.0756, 0.8748], ["Al", 0.88, 0.4884, 0.7882], ["O", 0.7734, 0.6295, 0.6474], ["O", 0.2902, 0.0519, 0.8045], ["N", 0.491, 0.3439, 0.9101], ["O", 0.4904, 0.8072, 0.9204], ["Al", 0.8381, 0.6799, 0.8261], ["O", 0.3418, 0.1491, 0.7447], ["Al", 0.1131, 0.001, 0.8096], ["O", 0.046, 0.4971, 0.7951], ["P", 0.5938, 0.4918, 0.8969], ["O", 0.6073, 0.3333, 0.6501], ["O", 0.2448, 0.4426, 0.7997], ["N", 0.4797, 0.9661, 0.6587], ["P", 0.3369, 0.489, 0.6623], ["O", 0.1185, 0.9998, 0.9025], ["O", 0.9691, 0.8309, 0.8046], ["Al", 0.1273, 0.4351, 0.7706], ["O", 0.2051, 0.6354, 0.9245], ["Al", 0.1824, 0.3792, 0.8776], ["O", 0.9969, 0.5271, 0.725], ["O", 0.2445, 0.6839, 0.6892], ["Al", 0.8845, 0.7888, 0.7692], ["N", 0.6461, 0.2085, 0.9178], ["O", 0.1843, 0.2263, 0.8813], ["O", 0.1878, 0.8306, 0.6469], ["Al", 0.8075, 0.3891, 0.7252], ["O", 0.5405, 0.7731, 0.8502], ["N", 0.0272, 0.35, 0.6912], ["P", 0.8298, 0.8351, 0.9457], ["O", 0.0728, 0.4025, 0.8512], ["O", 0.5219, 0.1553, 0.7802], ["Al", 0.3709, 0.4184, 0.7807], ["Al", 0.0606, 0.9514, 0.7112], ["O", 0.387, 0.7129, 0.9647], ["O", 0.3208, 0.4925, 0.6941], ["Al", 0.8373, 0.5827, 0.6759], ["P", 0.1847, 0.0916, 0.8756], ["O", 0.011, 0.7282, 0.9108], ["P", 0.9023, 0.3458, 0.6728], ["O", 0.5534, 0.6087, 0.9071], ["N", 0.4448, 0.4349, 0.6506], ["N", 0.1149, 0.4481, 0.967], ["P", 0.624, 0.9255, 0.9364], ["O", 0.9545, 0.9666, 0.96], ["O", 0.8193, 0.7053, 0.9611], ["N", 0.9625, 0.512, 0.6571], ["O", 0.8733, 0.6176, 0.7653], ["N", 0.7313, 0.8169, 0.7604], ["Al", 0.4282, 0.793, 0.6802], ["Al", 0.4556, 0.1385, 0.9004], ["P", 0.6991, 0.1301, 0.8955], ["O", 0.7528, 0.5515, 0.9061], ["N", 0.0699, 0.3834, 0.9078], ["O", 0.8495, 0.2559, 0.6443], ["O", 0.9774, 0.9227, 0.6431], ["N", 0.7614, 0.2803, 0.6919], ["P", 0.4572, 0.7862, 0.8238], ["Al", 0.9592, 0.1674, 0.7033], ["O", 0.3066, 0.4751, 0.9313], ["P", 0.4676, 0.3074, 0.6622], ["N", 0.6753, 0.8323, 0.9565]]}, "definitions": "The barrier for holes is the channel's valence edge less the insulator's, and that for electrons is the insulator's conduction edge less the channel's. By our own rule, the glass's valence edge passes over one filled level for every 20 anions, which in oxides usually puts it 0.2 to 0.7 eV under the highest, and with nitrogen can put it further. Its conduction edge passes over up to as many empty levels that are spread over fewer than ten atoms.", "run_times": ["r²SCAN and HSE06 on the channel's crystal (4 atoms): 11 s on 16 vCPUs (Intel Xeon).", "melt, quench and vibrations of the glass with PET-MAD, 6 runs (123 atoms): 1,930 to 3,199 s each on 4 vCPUs (AMD EPYC).", "r²SCAN relaxation of the glass in the DFT code, 4 runs (123 atoms): 199 to 381 s each on 16 vCPUs (Intel Xeon).", "levels of the glass in the DFT code, once with HSE06 and twice with dielectric-dependent PBE0, 4 runs (123 atoms): 286 to 351 s each on 16 vCPUs (Intel Xeon).", "r²SCAN relaxation of the glass in the DFT code, with no result, 2 runs: 347 to 522 s each on 16 vCPUs (Intel Xeon).", "melt and quench of the insulator on the channel with PET-MAD, 10 runs (299 atoms): 943 to 1,891 s each on 16 vCPUs (AMD EPYC, Intel Xeon).", "r²SCAN relaxation of the stack in the DFT code, 10 runs (389 atoms): 384 to 1,148 s each on 16 vCPUs (Intel Xeon)."]}